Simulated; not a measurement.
{"film": "amorphous In–Ga–Zn oxide (In:Ga:Zn = 1:1:4)", "defect": "an oxygen vacancy", "method": "Plane-wave PAW DFT in VASP 6.6.1, with the potentials In_d, Ga_d_GW, Zn, O and H, at 450 eV, in a periodic amorphous cell of about 72 metal atoms, made self-consistent at the one k-point (¼, ¼, ¼). Each run begins with a rough one in PBEsol, which in a charged cell gives a BRMIX warning, as it starts from neutral atoms. Every run is a single point at a structure that r²SCAN relaxed in our DFT code, in a cell that a learned potential had quenched. A defect's structure is a minimum from a search about one site. It needn't be the lowest there, nor its charge the stable one. The cell has one defect for about 100 O, and a uniform background cancels any charge. Its O are matched to the perfect film's by the least movement, which also names any vacant site, and a distance from the defect is from the nearest of that site and its H. The O K edge is the absorption of X-rays by one O's 1s electron, in the dipole approximation, as the mean of three polarisations. The cell is made self-consistent, without spin, with a whole 1s electron or half of one taken from that O and from the cell, in the meta-GGA r²SCAN or LAK. With that density held, the empty levels are found at four special k-points. A line's energy is its level, plus the cost in total energy of the whole hole in the same functional, plus one constant for each method, which puts crystalline ZnO's highest peak at 537.6 eV, the median of seven published spectra, which span 1.1 eV. Lines are Gaussians, 1 eV wide at half height, and there are no vibrations or excitations of a second electron. Everything is for 528 to 548 eV. The edge is where the cross-section first reaches 0.25 Mb, the mean energy is weighted by it, and a peak is a maximum that stands out by 3% of the highest. An initial-state shift is the depth of r²SCAN's 1s level with no hole, less the mean in the perfect cell. For that, the levels of the half of the atoms that lie furthest from the defect are aligned with the perfect cell's. The O is the hydroxyl's, or at a vacancy the one within 4 Å whose level the vacancy changes most, up or down. It's compared with the O at the same site of the perfect film. A film's spectrum would be the mean over all its O. In, Ga and Zn count as bonded to O within 2.65, 2.35 and 2.5 Å, and to H within 2.45, 2.2 and 2.25, and H to O within 1.3.", "film's_making": "The film is modelled by 6 cubic, periodic and stoichiometric cells of 156 atoms, with no surface and no hydrogen of their own. A learned potential cooled each from a melt, at 10 K/ps from 1,900 to 700 K, at no pressure. 2 more of this film's cells were dropped for beginning to crystallise. r²SCAN relaxed the cells to zero pressure, though a cube keeps a shear stress of about 1 GPa, and aged them: it put a vacancy (neutral, and +2) or a proton at each O, or a hydride beside each metal atom, relaxed, undid that and relaxed again, and kept any form that was over 0.04 eV lower with no O–O or metal–metal bond. A wider search can still find lower ones. A sputtered or ALD film isn't made so, and its structure may differ.", "known_errors": "At three sites in r²SCAN with a whole hole, a 3×3×3 mesh in place of the four k-points changed the cross-section by 1% on average, and moved the edge and peaks by at most 0.1 eV, though a faint peak can come or go. No larger cell was tried, and no second code has repeated a spectrum.", "lab_check": "Six measured peaks of crystalline β-Ga₂O₃, In₂O₃ and Mg(OH)₂ were compared with our nearest ones. On the scale that we had fixed beforehand, from the highest peaks of ZnO and MgO, r²SCAN's with a whole hole were 1.0 eV off on average, or 30% of the peaks' spacing, which misses our bar of 15%. That matched different peaks of MgO, so after seeing the spectra we set the scale here on ZnO alone. On it the miss is 0.5 eV (15%) with a whole hole in either functional, which is no fresh test. Half a hole does as well on the oxides, but gives no separate first peak in the hydroxide. The heights weren't checked, and we found no measured spectrum of a film like these or of a defect.", "series": "O K edges: oxygen vacancies in amorphous In–Ga–Zn oxide (In:Ga:Zn = 1:1:4)", "cell": {"name": "cell 4, site 125", "atoms_with_no_defect": "In12 Ga12 Zn48 O84", "side_Å": 12.52, "film's_density_g/cm³": 5.7}, "charge": "0", "metals_about_the_vacant_site_in_the_perfect_film": "InZn3", "atoms_within_4_Å_of_the_defect_or_described_below,_by_their_numbers_in_this_cell,_xyz_in_Å": "the vacant site: 0.00 0.00 0.00; Zn 65: -0.15 -1.49 0.01; Zn 44: 0.16 0.45 -1.65; In 5: 0.61 0.63 1.70; Zn 25: -2.19 1.10 0.32; O 105: -1.48 1.59 -1.42; O 131: 1.80 2.04 0.77; O 122: -1.29 1.53 2.00; O 93: -1.59 -2.01 -1.34; O 94: 1.85 -2.27 0.36; O 79: 0.72 -1.12 2.79; O 152: -0.79 -2.92 1.19; O 87: 0.11 -0.61 -3.30; O 120: 1.13 2.08 -2.40; Zn 69: 3.15 -1.43 -0.91; O 115: -3.58 -0.22 0.06; Ga 14: -0.85 -2.07 2.80; Ga 15: -3.36 -1.42 -1.24; In 10: 1.51 3.48 -0.76; O 76: 3.67 0.34 -1.51; O 95: -2.40 -1.15 2.98", "about_this_form": ["In r²SCAN this form's highest filled level lies 0.3 to 0.7 eV under the conduction edge. "], "O": "atom 105", "is": "the most changed O within 4 Å", "neighbours_(and_how_many_O_each_metal_has)": "Zn at 1.94 Å (4 O), Zn at 1.95 Å (4 O), Zn at 2.01 Å (4 O), Zn at 2.02 Å (3 O)", "from_the_defect_Å": 2.6, "in_the_perfect_film": "Zn at 1.92 Å (4 O), Zn at 1.96 Å (4 O), Zn at 1.97 Å (4 O), Zn at 2.03 Å (4 O)", "moved_from_there_Å": 0.13, "initial-state_shift_in_r²SCAN_eV": -0.04, "of_which_the_change_from_the_perfect_film_eV": 0.38, "absorption_in_the_perfect_film": {"cross-section_in_Mb_at_every_0.5_eV_from_528_eV": {"r²SCAN, whole hole": "0.00 0.00 0.00 0.00 0.00 0.01 0.03 0.08 0.14 0.26 0.44 0.64 0.76 0.83 0.97 1.06 1.03 1.00 1.06 1.03 0.83 0.66 0.61 0.59 0.61 0.62 0.56 0.47 0.43 0.41 0.37 0.34 0.35 0.33 0.32 0.34 0.35 0.33 0.36 0.39 0.38", "r²SCAN, half a hole": "0.00 0.00 0.00 0.00 0.01 0.04 0.07 0.11 0.19 0.30 0.43 0.54 0.60 0.70 0.87 1.05 1.15 1.19 1.23 1.16 0.98 0.88 0.83 0.81 0.83 0.81 0.71 0.64 0.61 0.53 0.45 0.44 0.41 0.39 0.40 0.41 0.39 0.40 0.44 0.43 0.43", "LAK, whole hole": "0.00 0.00 0.00 0.00 0.00 0.01 0.04 0.08 0.15 0.27 0.45 0.64 0.75 0.84 0.98 1.04 0.98 0.96 1.03 0.98 0.78 0.64 0.60 0.57 0.58 0.58 0.51 0.44 0.42 0.40 0.35 0.32 0.34 0.32 0.32 0.33 0.33 0.33 0.35 0.38 0.37"}, "peaks_in_eV_(and_Mb)": {"r²SCAN, whole hole": "535.5 (1.07), 537.1 (1.07)", "r²SCAN, half a hole": "537.0 (1.23)", "LAK, whole hole": "535.4 (1.04), 537.1 (1.04)"}, "edge_eV": {"r²SCAN, whole hole": 532.47, "r²SCAN, half a hole": 532.3, "LAK, whole hole": 532.45}, "mean_energy_eV": {"r²SCAN, whole hole": 538.74, "r²SCAN, half a hole": 539.05, "LAK, whole hole": 538.7}}, "absorption_with_the_defect": {"cross-section_in_Mb_at_every_0.5_eV_from_528_eV": {"r²SCAN, whole hole": "0.00 0.00 0.00 0.00 0.00 0.01 0.05 0.10 0.17 0.27 0.41 0.57 0.82 1.03 1.04 1.06 1.11 1.10 1.05 0.92 0.71 0.58 0.57 0.58 0.57 0.55 0.51 0.44 0.41 0.42 0.38 0.32 0.31 0.30 0.29 0.29 0.29 0.29 0.32 0.37 0.40", "r²SCAN, half a hole": "0.00 0.00 0.00 0.00 0.02 0.05 0.10 0.15 0.22 0.31 0.40 0.54 0.73 0.83 0.92 1.11 1.27 1.31 1.27 1.11 0.90 0.80 0.79 0.77 0.75 0.73 0.65 0.59 0.59 0.54 0.44 0.40 0.38 0.35 0.34 0.33 0.32 0.34 0.39 0.43 0.44", "LAK, whole hole": "0.00 0.00 0.00 0.00 0.00 0.02 0.05 0.11 0.18 0.28 0.41 0.57 0.83 1.01 1.02 1.05 1.08 1.03 1.00 0.87 0.67 0.57 0.57 0.57 0.55 0.53 0.47 0.41 0.40 0.41 0.37 0.31 0.30 0.29 0.28 0.28 0.28 0.28 0.31 0.36 0.39"}, "peaks_in_eV_(and_Mb)": {"r²SCAN, whole hole": "536.1 (1.12)", "r²SCAN, half a hole": "536.5 (1.31)", "LAK, whole hole": "535.9 (1.08)"}, "edge_eV": {"r²SCAN, whole hole": 532.4, "r²SCAN, half a hole": 532.17, "LAK, whole hole": 532.38}, "mean_energy_eV": {"r²SCAN, whole hole": 538.52, "r²SCAN, half a hole": 538.76, "LAK, whole hole": 538.48}}, "change_from_the_perfect_film_eV": {"edge": {"r²SCAN, whole hole": -0.06, "r²SCAN, half a hole": -0.14, "LAK, whole hole": -0.07}, "mean energy": {"r²SCAN, whole hole": -0.22, "r²SCAN, half a hole": -0.29, "LAK, whole hole": -0.22}}, "run_times": ["r²SCAN ground state, with core levels and field gradients, in VASP, 2 runs (155 to 156 atoms): 434 to 666 s each on 16 vCPUs (AMD EPYC).", "r²SCAN single point with a core hole, and its absorption at that density, in VASP, 2 runs (155 to 156 atoms): 1,685 to 2,020 s each on 16 vCPUs (AMD EPYC, Intel Xeon).", "r²SCAN single point with half a core hole, and its absorption at that density, in VASP, 2 runs (155 to 156 atoms): 1,907 to 1,916 s each on 16 vCPUs (AMD EPYC, Intel Xeon).", "LAK single point with a core hole, and its absorption at that density, in VASP, 2 runs (155 to 156 atoms): 2,596 to 2,832 s each on 16 vCPUs (AMD EPYC, Intel Xeon).", "LAK ground state, with core levels and field gradients, in VASP, 2 runs (155 to 156 atoms): 518 to 813 s each on 16 vCPUs (AMD EPYC, Intel Xeon)."]}